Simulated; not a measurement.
{"property": "XPS core-level shifts at a defect", "host": "rutile SnO₂", "formula": "SnO2", "space_group": "P4_2/mnm", "defect": "N on a site of O next to Ta on a site of Sn", "symbol": "N_O–Ta_Sn(0)", "charge": 0, "series": ["Core-level shifts of N in rutile SnO₂", "Core-level shifts of Ta in rutile SnO₂", "Core-level shifts of the host's atoms around a guest on a site of O next to Ta on a site of Sn in rutile SnO₂"], "method": "Every value is calculated by DFT, and not measured, in the plane-wave PAW program VASP 6.6.1. The cell has 120 sites, on a lattice from r²SCAN in our DFT code, with one mean-value k-point, a cutoff of 410 eV and the PAW files N, O, Sn_d and Ta_pv. The start is the lowest state of this charge in an earlier search of many sites, shapes and spins, in r²SCAN and HSE06. Its relaxation is in the meta-GGA r²SCAN, as a closed shell. That state's bonds, charges and core levels are used to choose at most three atoms, within 5.5 Å of the defect. On that structure, r²SCAN, the screened hybrid HSE06 and the GGA PBEsol give each one's binding energy as the difference of two total energies (ΔSCF), without and with a whole core hole. Its electron leaves the cell, the valence electrons relax, and the atoms and the other core electrons are held. The hole has no spin, and there is no spin–orbit coupling. Such an energy holds a constant of the PAW file, so only its shift is given, from a reference in the same supercell. Our own code aligns each cell with the perfect one by its far atoms' core levels, and takes out the potential of a charged defect's images, as Kumagai and Oba's point charges (Phys. Rev. B 89, 195205) in the crystal's calculated static permittivity. Bader charges are from critic2, with the smooth valence density summed in the whole density's basins, so they can differ from all-electron ones. The warm-ups start from neutral atoms' density, which in a charged cell draws a harmless warning from VASP's mixer (BRMIX).", "definitions": "A positive shift is to a higher binding energy. It's that between two peaks of one sample, with one Fermi level, in the limit of few defects. A defect that moves the Fermi level also moves all the peaks together, which isn't counted. A charged defect's own potential is counted, with no screening by free carriers or by a nearby defect of the other sign. The initial-state part is from the Kohn–Sham core level in the ground state, and the screening part is the rest, which is negative where the electrons screen the hole better than at the reference. The final state is the one that an SCF with a closed shell reached, and there are no satellites, widths or intensities. Few atoms lie beside a dilute defect, so a shift doesn't show that its peak could be seen. A small v is a vacancy.", "lab_check": "This method missed its lab check, whose mark was a mean miss of 25%. On 36 shifts of a host's atom with one or two known bonds changed, r²SCAN's mean miss was 0.63 eV, or 56% of the measured shifts' mean size (59% in HSE06 and 52% in PBEsol). Of the 34 that were measured at 0.3 eV or more, it gave 33 the right sign and 1 almost no shift, but it gave the smaller shift of Si–H in silicon the wrong sign. All are lines of O, C, Si, Ge or As, so no metal's line was checked, and none was measured at a lone defect in a bulk crystal. They are of the same bond at a surface, at an interface or in a film, where its strain, screening and charge differ. Our shift was too large in 13 of the 14 where our defect was charged (mostly O–H), and too small in 15 of the 22 where it was neutral. On 6 shifts between two forms of a guest, mostly in heavily doped or implanted samples, r²SCAN's mean miss was 2.55 eV (89%), with every sign right. Most of that miss is from two shifts in SiO₂ between forms of opposite charge, which it made about 2.5 times too large.", "known_error": "In our tests in r²SCAN, a cell about twice as large moved 35 shifts at 16 charged defects by a mean 0.02 eV (1.5% of their mean size) and at most 0.08, and 12 shifts at 6 neutral ones by a mean 0.04 eV (6%) and at most 0.15, at a deep defect in silicon. A cutoff of 600 eV with harder PAW files for the light elements moved 20 shifts by a mean 0.01 eV (0.7%). Like atoms' core levels in the perfect cells differ by up to 0.04 eV, and mostly by under 0.01, so a shift of under 0.1 eV means little. Searching 61 defects again, with three times the random moves, found a lower state at 7 of their 183 stable charges (4%).", "notes": ["In our test on one pair of gas molecules, the frozen core of this PAW file for Ta made the Ta 4f shift 16% larger than all-electron ΔSCF's in PySCF."], "lines": [{"line": "N 1s", "atom": "N1", "which": "the defect's own N", "neighbours_in_r²SCAN": "1 Ta at 1.89 Å and 2 Sn at 2.06 to 2.09 Å", "Bader_charge_in_r²SCAN_e": -1.49, "against": "the line of N_O(-1) in the same crystal", "shift_eV": {"r²SCAN": 0.94, "HSE06": 0.94, "PBEsol": 0.84}, "agreement_between_methods": "The three methods agree on the sign. They span 0.10 eV, or 11% of their mean size.", "parts_in_r²SCAN_eV": {"initial_state": 0.98, "screening": -0.04}, "alignment_and_images_included_in_r²SCAN_eV": 0.23, "reference_sites_in_r²SCAN": [{"neighbours": "3 Sn at 2.00 to 2.01 Å", "Bader_charge_e": -1.56}]}, {"line": "Ta 4f", "atom": "Ta2", "which": "the defect's own Ta", "neighbours_in_r²SCAN": "1 N at 1.89 Å and 5 O at 2.01 to 2.15 Å", "Bader_charge_in_r²SCAN_e": 2.86, "against": "the line of Ta_Sn(+1) in the same crystal", "shift_eV": {"r²SCAN": -1.24, "HSE06": -1.33, "PBEsol": -1.13}, "agreement_between_methods": "The three methods agree on the sign. They span 0.20 eV, or 16% of their mean size.", "parts_in_r²SCAN_eV": {"initial_state": -1.18, "screening": -0.06}, "alignment_and_images_included_in_r²SCAN_eV": -0.3, "reference_sites_in_r²SCAN": [{"neighbours": "6 O at 2.00 to 2.01 Å", "Bader_charge_e": 2.98}]}, {"line": "Sn 3d", "atom": "Sn7", "which": "the Sn whose bonds the defect changes most, or one of several such, which is on or near a site of its own, 2.1 Å from the nearest part of the defect", "neighbours_in_r²SCAN": "1 N at 2.06 Å and 5 O at 2.06 to 2.09 Å", "Bader_charge_in_r²SCAN_e": 2.52, "against": "the line of Sn in the perfect crystal", "shift_eV": {"r²SCAN": -0.29, "HSE06": -0.29, "PBEsol": -0.26}, "agreement_between_methods": "The three methods agree on the sign. They span 0.03 eV, or 11% of their mean size.", "parts_in_r²SCAN_eV": {"initial_state": -0.19, "screening": -0.1}, "alignment_and_images_included_in_r²SCAN_eV": -0.08, "reference_sites_in_r²SCAN": [{"neighbours": "6 O at 2.06 to 2.07 Å", "Bader_charge_e": 2.58}]}], "structure_in_r²SCAN": {"shape": "One N lies on a 3-fold site of O, with 1 Ta at 1.89 Å, 2 Sn at 2.06 to 2.09 Å and 1 O at 2.63 Å. One Ta lies on a 6-fold site of Sn, with 1 N at 1.89 Å and 5 O at 2.01 to 2.15 Å. Those two atoms are 1.89 Å apart.", "largest_force_eV_per_Å": 0.02, "triplet_above_the_closed_shell_at_this_structure_and_k_point_eV": 2.52, "nearest_and_most_shifted_atoms": {"columns": "atom, x, y and z (Å from the defect's middle), Bader charge (e), and initial-state shift (eV; N 1s, O 1s, Sn 3d and Ta 4f) from its own site in the perfect crystal, or for one of the defect's own atoms from its reference", "rows": ["N1 0.437 -0.437 -0.717 -1.49 +0.98", "Ta2 -0.437 0.437 0.718 +2.86 -1.18", "O3 -1.426 1.425 -0.722 -1.28 +0.07", "O4 0.421 -0.421 2.333 -1.27 +0.19", "O5 0.930 1.944 0.820 -1.28 +0.10", "O6 -1.942 -0.933 0.819 -1.28 +0.10", "Sn7 1.892 -1.891 -0.794 +2.52 -0.19", "Sn8 -0.454 0.454 -2.383 +2.52 +0.01", "O9 -1.407 1.406 2.378 -1.30 -0.24", "O10 1.005 -2.868 0.825 -1.29 -0.12", "O11 2.868 -1.006 0.825 -1.29 -0.12", "O12 -1.957 -0.957 -2.391 -1.28 +0.03", "O13 0.955 1.958 -2.391 -1.28 +0.03", "O14 0.985 -2.844 -2.410 -1.29 -0.10", "O15 2.844 -0.988 -2.409 -1.29 -0.11", "Sn16 -0.504 0.504 3.991 +2.57 +0.09"]}, "references": {"N_O(-1)": "One N lies on a 3-fold site of O, with 3 Sn at 2.00 to 2.01 Å.", "Ta_Sn(+1)": "One Ta lies on a 6-fold site of Sn, with 6 O at 2.00 to 2.01 Å."}, "primitive_cell_Å": ["0.0000 0.0000 3.2007", "4.7596 0.0000 0.0000", "0.0000 4.7596 0.0000"], "supercell_matrix": [[-2, 2, -1], [2, -1, -2], [-2, -2, 1]], "nearest_image_Å": 12.4}, "run_times": ["r²SCAN relaxation in VASP, with core levels and a triplet's single point, 3 runs (120 atoms): 501 to 776 s each on 16 vCPUs (AMD EPYC).", "r²SCAN relaxation of the perfect cell in VASP, with core levels (120 atoms): 275 s on 16 vCPUs (AMD EPYC).", "r²SCAN single point in VASP, and its Bader charges in critic2, 4 runs (120 atoms): 168 to 314 s each on 16 vCPUs (AMD EPYC).", "r²SCAN single points without a core hole and with each, in VASP, from a semilocal warm-up, 5 runs (120 atoms): 376 to 2,145 s each on 16 vCPUs (AMD EPYC, Intel Xeon).", "HSE06 single point without a core hole, in VASP, from a semilocal warm-up, 4 runs (120 atoms): 693 to 1,169 s each on 16 vCPUs (AMD EPYC, Intel Xeon).", "HSE06 single point with a core hole, in VASP, from a semilocal warm-up, 7 runs (120 atoms): 583 to 1,626 s each on 16 vCPUs (AMD EPYC, Intel Xeon).", "PBEsol single points without a core hole and with each, in VASP, from a semilocal warm-up, 5 runs (120 atoms): 220 to 999 s each on 16 vCPUs (AMD EPYC).", "PBEsol single point without a core hole, in VASP, from a semilocal warm-up (120 atoms): 95 s on 16 vCPUs (Intel Xeon)."]}